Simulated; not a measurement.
{"formula": "V2Co9Al", "space_group": "P4/mmm", "property": "magnetic ground state among collinear orders", "method": {"name": "r²SCAN", "program": "dft", "known_error": "On metals of V to Ni other than oxides and halides in our tests, it told rightly whether a magnet has a net moment or is an antiferromagnet in 82 of 96, made strong magnets' net moments 14% too large on average, and gave moments to 13 of 22 that have no magnetic order. Its competing phases and elements may have used any of our builds. Put on one zero, their energies agreed within 0.13 meV per atom in nine of ten, but about one magnetic run in fifty ended in another state."}, "notes": ["The moments are spins alone, and a site's is that within a sphere whose radius is about 0.4 of its atom's shortest bond.", "A label such as Co1 counts that element's sites, in the structure's order.", "Moments that are too large can reverse the polarisation's sign, as they do in iron.", "r²SCAN puts the magnetic metals Cr, Fe and Co too low in energy beside many of their compounds, so one that has been made can seem unstable, most of all where that element is among its competing phases.", "In our tests r²SCAN made most magnetic metals' net moments too large, a few by over half. A weak moment can be several times too large, and even a large one may not be real."], "caution": "Some of these results are doubtful; see the notes after them.", "structure": {"cell": {"a": 3.557, "c": 10.443}, "sites": [["V", "2g", 0, 0, 0.3313], ["Co", "1c", 0.5, 0.5, 0], ["Co", "2e", 0, 0.5, 0.5], ["Co", "2h", 0.5, 0.5, 0.3338], ["Co", "4i", 0, 0.5, 0.1699], ["Al", "1a", 0, 0, 0]], "relaxed_in": "r²SCAN", "starting_structure": "a calculated one from the Alexandria database"}, "values": {"magnetic_order": "ferrimagnetic", "kind_of_order_is_decided_in_this_method": true, "net_moment_μB_per_formula_unit": 7.97, "magnetisation_T": 0.7, "site_moments_μB": {"V": -1.22, "Co1": 1.58, "Co2": 1.22, "Co3": 1.33, "Co4": 1.26, "Al": -0.08}, "spin_polarisation_at_fermi_level_percent": -85, "list_of_orders": [{"order": "the ground state's order (spins opposed in all of the Co4–V pairs at 2.45 Å, none of the Co3–Co4 pairs at 2.47 Å and none of the Co1–Co4 pairs at 2.51 Å)", "energy_meV_per_magnetic_atom": 0}, {"order": "spins opposed in all of the Co4–V pairs at 2.45 Å, none of the Co3–Co4 pairs at 2.47 Å and all of the Co1–Co4 pairs at 2.51 Å", "energy_meV_per_magnetic_atom": 33}, {"order": "spins opposed in all of the Co3–Co4 pairs at 2.47 Å and none of the Co1–Co4 pairs at 2.51 Å (no moment on V)", "energy_meV_per_magnetic_atom": 43}]}, "ground_state": {"method": "r²SCAN", "program": "dft", "energy_above_hull_meV_per_atom": 102}, "notes_on_the_results": {"notes": ["By their coarse meshes of k-points, the list's energies can be several meV off.", "The polarisation is averaged over about 0.1 eV, and is negative since it favours the minority spin.", "Spins are opposed in all of the Co4–V pairs at 2.45 Å and in none of the Co3–Co4 pairs at 2.47 Å.", "This is the lowest state found from 85 collinear starts. The list's distances and energies, per V or Co atom, are from rougher runs with fewer k-points, on the structure relaxed from parallel spins. Some spins of a parallel start turned over by themselves, so there is no relaxed parallel state to compare with. The list leaves out further states, from +50 up."]}}